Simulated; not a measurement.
{"formula": "HgIn2SnBr4", "space_group": "C2/m", "property": "orbital make-up of the electronic states", "method": {"name": "r²SCAN+rVV10, with Löwdin's projections of the states", "program": "our DFT code", "known_error": "In our tests on 61 crystals, our DFT code and VASP agreed within 0.05 eV on a centre and 1 point on a share nine times in ten, but another choice of orbitals often changes a share by 10 to 60% of itself, and typically moves a centre by 0.1 eV, or by 0.3 for an early metal's d and 0.7 for a metal's p."}, "notes": ["Our DFT code projects the states on free atoms' orbitals, made orthogonal by Löwdin's method, and our own script averages over energy, so counts and shares are approximate.", "A shell's centre is the mean energy of the middle 80% of its filled states, over all its element's atoms, and its marks are the means around their 10% and 90% points. Its count includes its share of the bonds, so a formally empty shell has one too.", "Energies are from the valence-band top, and states are counted down to −17 eV. A shell may have gaps between its marks, so its centre is a mean and needn't be a level. Weight in a distant band can pull a mark far out, and the centre too.", "The shares of the highest filled and the lowest empty state are means over any states that are degenerate with them. Those within 0.3 eV can differ, since a flatter band nearby can outweigh that state.", "The rest of the states lies in shells that aren't named, such as most elements' outer s, or in no orbital, as between the atoms. Most metals' empty p shells aren't projected on, so their neighbours' counts and shares take in part of that weight.", "These states are calculated without spin–orbit coupling, which would split Br 4p, Hg 5d, In 5p and Sn 5p."], "caution": "The crystal's structure or ground state is in some doubt; see the notes after the results.", "values": {"filled_shells": {"Hg 5d": {"electrons_per_atom": 10.0, "centre_eV": -6.31, "lower_mark_eV": -6.6, "upper_mark_eV": -6.0}, "In 5s": {"electrons_per_atom": 1.9, "centre_eV": -3.36, "lower_mark_eV": -6.1, "upper_mark_eV": -0.7}, "In 5p": {"electrons_per_atom": 1.1, "centre_eV": null, "lower_mark_eV": null, "upper_mark_eV": -1.6}, "Sn 5s": {"electrons_per_atom": 2.0, "centre_eV": -5.82, "lower_mark_eV": -8.0, "upper_mark_eV": -1.1}, "Sn 5p": {"electrons_per_atom": 1.5, "centre_eV": null, "lower_mark_eV": null, "upper_mark_eV": -2.9}, "Br 4p": {"electrons_per_atom": 5.3, "centre_eV": -3.27, "lower_mark_eV": -5.1, "upper_mark_eV": -1.7}}, "shares_within_0.3_eV_of_the_valence_band_top_percent": {"In 5s": 43, "Br 4p": 26, "In 5p": 6, "Sn 5s": 3, "Sn 5p": 2, "the rest": 18}, "shares_within_0.3_eV_of_the_conduction_band_bottom_percent": {"In 5p": 60, "Sn 5p": 11, "Br 4p": 8, "In 5s": 4, "the rest": 16}, "shares_of_the_highest_filled_state_percent": {"In 5s": 41, "Br 4p": 24, "In 5p": 7, "Sn 5s": 4, "the rest": 25}, "shares_of_the_lowest_empty_state_percent": {"In 5p": 65, "Sn 5p": 8, "Br 4p": 6, "In 5s": 4, "the rest": 17}}, "structure": {"cell": {"a": 12.961, "b": 4.463, "c": 9.356, "beta": 112.76}, "sites": [["Hg", "2a", 0, 0, 0], ["In", "4i", 0.3219, 0, 0.81], ["Sn", "2d", 0, 0.5, 0.5], ["Br", "4i", 0.1268, 0, 0.4329], ["Br", "4i", 0.3409, 0, 0.174]], "relaxed_in": "r²SCAN+rVV10", "starting_structure": "a calculated one from the Alexandria database"}, "ground_state": {"method": "r²SCAN+rVV10", "program": "our DFT code", "energy_above_hull_meV_per_atom": 31, "magnetic_order": "none"}, "notes_on_the_results": {"notes": ["Part of In 5p lies far down, among the s bands, which pull its lower mark down to −14.2 eV, and can pull its centre too, which comes out at −4.63 eV, so neither is given as a value.", "Part of Sn 5p lies far down, among the s bands, which pull its lower mark down to −14.8 eV, and can pull its centre too, which comes out at −5.14 eV, so neither is given as a value.", "The remaining notes are on the crystal's structure and ground state.", "At its size, the gap in r²SCAN+rVV10 is typically 20 to 40% too narrow, by our tests, and can be under half the real one."]}, "run_times": {"this_property": ["Our DFT code, r²SCAN+rVV10 single point with density of states (8 atoms, 108 k-points, 1,183-point k-mesh for the density of states): 47 s on 16 vCPUs (Intel Xeon)."]}}